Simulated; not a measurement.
{"formula": "K2ReCl4F2", "space_group": "I4/mmm", "property": "magnetic ordering temperature, exchange couplings and magnons", "method": {"name": "r²SCAN+rVV10 fit to collinear orders' energies, with a classical Monte Carlo", "program": "The DFT code and UppASD 6.0.2", "known_error": "On insulators in our tests, it came within a quarter of the measured ordering temperature for 8 of 17, and was mostly too high."}, "notes": ["The couplings are from the energies of collinear orders, with the relaxed crystal held. 12 runs were made, in cells of up to 36 atoms. The k-meshes have 16 to 36 points.", "The Curie–Weiss temperature is much rougher than an ordering temperature, and can have the wrong sign where couplings compete.", "A coupling's neighbours are the number of such pairs that an atom of its first site has, on average.", "With the same couplings, quantum spins S would have mean-field and Curie–Weiss temperatures (S + 1)/S times as large as these classical ones.", "The values leave out spin–orbit coupling.", "The remaining notes are on the crystal's structure and ground state.", "Without a U, the gap in r²SCAN+rVV10 of a compound with moments on an open d shell can be several times too narrow.", "The magnetic orders were compared without spin–orbit coupling, which is strong on Re, and can change which is lowest.", "r²SCAN+rVV10 can choose the wrong magnetic order, or give one to a crystal that really has none."], "caution": "Some of these results are doubtful; see the notes after them.", "structure": {"cell": {"a": 6.816, "c": 8.786}, "sites": [["K", "4d", 0, 0.5, 0.25], ["Re", "2a", 0, 0, 0], ["Cl", "8h", 0.2452, 0.2452, 0], ["F", "4e", 0, 0, 0.2217]], "relaxed_in": "r²SCAN+rVV10", "starting_structure": "a calculated one, made by putting other elements into a structure from the Materials Project or the Crystallography Open Database and relaxing it with the learned potential PET-OMat"}, "values": {"neel_temperature_K": 15, "mean_field_temperature_K": 36, "curie_weiss_temperature_K": -51, "model_keeps_the_order": true, "magnon_bandwidth_meV": 7.5, "fastest_magnon_speed_km_per_s": 5.5, "mean_spins_with_what_they_induce_μB": {"Re": 3.0}, "chief_couplings": [{"pair": "Re–Re", "distance_Å": 6.52, "neighbours": 8, "spins": "half opposed", "J_meV": -0.48}, {"pair": "Re–Re", "distance_Å": 6.82, "neighbours": 4, "spins": "opposed", "J_meV": -2.35}]}, "ground_state": {"method": "r²SCAN+rVV10", "program": "dft", "energy_above_hull_meV_per_atom": 36, "magnetic_order": "antiferromagnetic"}, "notes_on_the_results": {"notes": ["They are fitted to E = −Σ J e·e over pairs of unit vectors, so a positive J favours parallel spins. There are 3 couplings, out to 8.8 Å, which take in those of longer bonds. Of the couplings, 1 is too small to tell from none, and taken as none. The fit misses the energies by 0.04 meV per spin, where those energies span 11 meV per spin.", "All of one atom's couplings add up to: Re +9.39 meV. In such a sum each counts as positive where it favours this order. In the model, parallel spins lie 11 meV per spin above this order, with the structure held.", "In the model this order is stable against every small turn, so no spiral, canting or other order lies lower.", "In one direction its order has next to no stiffness, since its layers or chains are hardly coupled or since couplings cancel, and a lone layer or chain of such spins never quite orders. So the Monte Carlo's figure is only an estimate: the temperature at which the order spreads across the finite sample that was simulated, or across one of its layers. Whether and where the real crystal orders would depend on its anisotropy and on quantum fluctuations, which are left out.", "The magnons are from linear spin-wave theory without anisotropy. The long waves' speed in the slowest direction couldn't be settled."]}, "run_times": {"this_property": ["r²SCAN+rVV10 single point, 4 runs (18 atoms, spin-polarised): from 23 s (36 k-points) to 28 s (32 k-points) on 4 vCPUs (Intel Xeon), summing to 1.7 min.", "r²SCAN+rVV10 single point, 8 runs (spin-polarised): from 9 s (18 atoms, 24 k-points) to 23 s (36 atoms, 16 k-points) on 16 vCPUs, summing to 2.0 min.", "UppASD, classical Heisenberg Monte Carlo temperature scan with the model's ground state and spin waves (2 spins and 12 couplings per cell, supercells of some thousands of spins): 27 s on 16 vCPUs (AMD EPYC).", "Together these used 46 vCPU-minutes."]}}